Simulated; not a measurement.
{"material": "amorphous SiO₂/largely crystalline HfO₂ with an oxide layer of 50% W and 50% Zr, at 10.9×10¹⁴ cations/cm²", "family": "thinner and thicker dipole layers between amorphous silica and largely crystalline hafnia", "design": {"dopant": "Zr", "codopant": "W", "share": 50, "cations": 12}, "added_cations_1e14_per_cm2": {"W": 5.44, "Zr": 5.44}, "method": "Learned potentials made this structure. NEP89 quenched the two films, and PET-MAD relaxed them, and then, with every mass set to 25 u, melted the middle of the stack at 5000 K, held it at 3200 K for 4.5 ps, cooled it to 1400 K in 9 ps and then to 100 K, and relaxed it. r²SCAN at 500 eV (PAW, Γ point, dipole correction) then relaxed it for up to 12 steps, towards 0.12 eV/Å. Atoms tagged 0 stayed where the potentials put them, and those tagged 2 moved as one body. The undoped stacks' and crystalline oxides' values were calculated beforehand in the DFT code, with the same PAW files. A threshold shift is the vacuum step of a blank, which is the same stack with a layer of HfO₂, less this stack's. The blank's layer has as many cations as this one. What HSE06 adds to the blank is taken from a blank with eight. No cell was tested for whether bonds still join the silica to the hafnia.", "check_against_measurements": "At this dose the method failed its check. With La, Al and Y, mean shifts from the blank were 0.37 V off, where predicting no shift gives 0.29, though the three came out in the measured order. From the stack with no layer, which wasn't the check's zero, they were 0.20 V off. The measured values were interpolated or scaled from other doses, and the other elements and quantities are unchecked at this one. No measured shift was compared for W. No measured shift was compared for Zr.", "limits": "There is no silicon channel, gate metal or fixed charge, and the layer was put at the interface by hand. The potentials have no explicit long-range electrostatics. PET-MAD's energies favour large dipoles more than r²SCAN's do, so it probably exaggerates differences between layers. The slab's free faces can set its gap. The melt's height is fixed by an assumed volume for each oxide, which the added thickness mostly repeats.", "note": "This is one small glass. Its step scatters from glass to glass by 0.6 to 1.2 V, depending on the layer, so only the mean of many is a prediction. A state's shares are as the DFT code divides it among the atoms, and another division would give other shares.", "zero_of_the_shifts": "The blank only adds HfO₂ to HfO₂, which should shift nothing, yet its vacuum step lies 0.41 ± 0.05 V from that of the stack with no layer, for an unknown cause. So the zero of these shifts is unsure by about that much, and those from the blank were mostly more negative than the measured ones. This layer's mean shift is negative from the blank and positive from the stack with no layer, so the calculation doesn't show which way it moves a threshold.", "threshold_shift_of_all_cells_V": {"mean": -0.16, "standard_error": 0.068, "cells": 128, "mean_from_the_stack_with_no_layer": 0.25}, "r2SCAN": {"vacuum_step_hafnia_less_silica_eV": -0.886, "slab_gap_eV": 2.751, "highest_filled_state_shares": {"O": 0.96, "Si": 0.0, "Hf": 0.04, "W": 0.0, "Zr": 0.0}, "lowest_empty_state_shares": {"O": 0.36, "Si": 0.0, "Hf": 0.04, "W": 0.54, "Zr": 0.06}, "threshold_shift_V": -1.201, "largest_force_left_eV_per_angstrom": 0.09, "dopants": {"W": {"effective_coordination_number": 4.54, "oxygen_bond_angstrom": 1.837, "share_of_its_oxygens_on_Si": 0.14, "share_of_its_oxygens_on_Hf": 0.38}, "Zr": {"effective_coordination_number": 5.68, "oxygen_bond_angstrom": 2.096, "share_of_its_oxygens_on_Si": 0.23, "share_of_its_oxygens_on_Hf": 0.48}}, "Si_O_Si_bridges": 42, "oxygens_on_one_Si": 12, "O_O_bonds": 0}, "structure_from_the_learned_potentials": {"cell_angstrom": [10.5, 10.5, 32.0], "elements": "O O Si O Si O O O O O Si Si O O O O O O O Si O O Si O O O O O Si O O O O Si O Si O Si O O Si O O O Si O O O Si O Si Si Si Si Si O O O O O O O O O Si Si Si Si O Si O Si O O O Hf O O O O O O O Hf Hf O O O O O Hf Hf O O O O O O Hf Hf O O Hf O Hf O O Hf Hf O Hf Hf O O Hf O Hf O O Hf O O O O O O Hf O Hf O O Hf O O O Hf O Hf Hf O O Hf Hf O O O O W O O O Zr O O O O Zr O Zr Zr O O O O W O O W W O O W O O O O Zr Zr O O O O O O O W", "tags": "111011001000011111000100110010101011101010011011010000000011000001111111212212121112222111212211112111111221122112221222212122221122111211222112111111111111111111111111111111111111111111", "positions_angstrom": [[2.54, 3.602, 12.272], [10.236, 4.716, 9.768], [1.321, 0.801, 9.523], [2.556, 7.418, 8.916], [1.19, 4.06, 13.029], [6.035, 1.392, 13.074], [2.048, 0.667, 8.089], [3.734, 3.728, 6.155], [1.337, 9.711, 9.997], [0.396, 8.59, 7.872], [4.088, 7.032, 8.566], [5.14, 9.681, 7.037], [4.251, 5.845, 7.478], [9.722, 2.727, 15.563], [5.045, 9.067, 12.834], [7.607, 5.328, 13.901], [0.385, 7.242, 10.239], [7.688, 6.383, 18.021], [7.866, 5.01, 7.766], [4.957, 4.532, 6.84], [5.914, 10.472, 8.238], [8.272, 10.433, 9.448], [1.022, 4.642, 8.729], [4.654, 8.32, 7.776], [3.779, 0.683, 14.79], [6.295, 8.892, 10.388], [7.579, 8.41, 8.067], [7.849, 2.363, 8.506], [7.581, 1.106, 12.535], [9.134, 9.117, 5.995], [4.039, 6.587, 14.032], [1.551, 3.405, 7.817], [6.858, 4.435, 10.072], [1.189, 8.236, 9.22], [7.042, 7.521, 12.658], [10.319, 5.88, 10.935], [5.474, 5.169, 12.182], [7.139, 3.821, 8.586], [1.38, 4.432, 14.617], [9.204, 5.132, 5.623], [2.844, 3.378, 10.69], [6.347, 9.361, 5.961], [3.873, 10.435, 6.364], [2.217, 4.642, 9.832], [7.786, 9.188, 16.773], [7.524, 7.031, 5.88], [4.834, 6.317, 9.859], [10.299, 1.458, 9.542], [2.306, 0.413, 6.505], [2.248, 1.893, 10.328], [7.704, 5.474, 6.218], [7.001, 9.549, 9.061], [0.225, 5.644, 6.011], [2.143, 3.384, 6.276], [7.676, 8.526, 6.442], [5.615, 3.677, 8.057], [6.231, 4.824, 5.811], [2.024, 1.841, 5.772], [0.634, 6.828, 18.518], [8.084, 1.851, 11.167], [0.423, 7.21, 5.555], [0.58, 5.734, 7.605], [1.295, 9.807, 5.84], [1.266, 4.502, 5.446], [0.193, 8.676, 6.28], [6.476, 8.862, 12.007], [8.302, 6.568, 13.046], [8.664, 1.472, 9.67], [8.882, 6.189, 11.586], [5.386, 4.922, 10.603], [4.415, 3.598, 10.456], [10.102, 1.824, 14.238], [9.268, 7.044, 24.719], [7.566, 10.272, 20.746], [7.518, 9.797, 26.492], [5.771, 8.508, 26.113], [6.593, 8.283, 22.131], [2.272, 4.524, 24.529], [1.938, 6.528, 20.824], [4.022, 2.114, 26.551], [7.476, 0.492, 23.006], [5.14, 9.427, 20.308], [6.932, 3.824, 19.442], [9.274, 3.265, 26.117], [0.52, 0.68, 25.018], [5.776, 4.516, 24.532], [0.524, 2.114, 26.546], [7.636, 5.696, 22.884], [0.535, 0.668, 22.895], [3.483, 3.209, 22.495], [9.269, 8.509, 26.111], [3.357, 9.707, 19.37], [4.015, 9.798, 26.487], [7.519, 7.356, 26.539], [8.327, 1.861, 18.435], [7.88, 0.143, 16.181], [4.009, 6.022, 22.884], [0.404, 5.878, 22.765], [7.52, 5.925, 25.012], [5.771, 10.176, 22.101], [4.265, 0.879, 22.971], [6.653, 3.17, 14.765], [5.913, 6.364, 22.166], [7.728, 3.024, 22.259], [0.037, 7.186, 20.995], [4.017, 7.358, 26.539], [4.02, 4.554, 26.484], [2.294, 4.948, 22.257], [9.296, 10.258, 22.384], [0.515, 9.799, 26.483], [4.018, 5.927, 25.012], [9.316, 4.354, 22.25], [1.369, 8.964, 19.721], [7.524, 2.112, 26.554], [4.02, 0.68, 25.025], [0.522, 4.555, 26.48], [8.228, 6.055, 15.812], [5.774, 9.767, 24.534], [2.27, 7.047, 24.715], [5.774, 3.262, 26.119], [2.273, 1.794, 24.73], [9.816, 8.439, 22.264], [5.77, 7.04, 24.722], [0.833, 3.443, 22.223], [2.267, 9.77, 24.529], [9.272, 4.519, 24.529], [2.273, 3.266, 26.115], [5.773, 1.791, 24.737], [2.157, 1.657, 22.104], [3.303, 4.684, 20.259], [9.27, 1.795, 24.733], [7.521, 0.677, 25.026], [5.527, 4.373, 21.45], [2.846, 0.312, 20.894], [10.43, 3.467, 18.107], [2.269, 8.51, 26.108], [5.988, 5.831, 15.898], [5.478, 2.791, 22.736], [0.519, 5.929, 25.007], [7.524, 4.553, 26.487], [9.264, 9.77, 24.532], [7.705, 1.923, 20.443], [8.651, 4.653, 18.705], [0.52, 7.359, 26.535], [9.303, 8.351, 19.672], [7.552, 10.015, 12.312], [0.235, 0.411, 18.215], [0.904, 4.004, 16.375], [9.328, 3.314, 20.292], [3.793, 7.722, 18.503], [1.41, 8.943, 16.909], [2.672, 6.143, 18.923], [7.884, 4.143, 16.905], [2.485, 8.957, 14.431], [9.654, 0.95, 20.66], [10.054, 5.334, 16.477], [2.13, 0.274, 15.985], [0.672, 5.35, 12.214], [7.797, 2.195, 16.403], [7.236, 8.39, 20.018], [7.269, 7.923, 15.905], [9.298, 8.718, 17.153], [4.708, 5.325, 18.194], [4.735, 8.415, 15.951], [4.101, 8.325, 14.298], [9.24, 5.717, 20.601], [3.17, 0.198, 17.714], [5.058, 4.161, 19.579], [10.456, 1.872, 19.222], [8.614, 1.391, 13.733], [4.546, 2.642, 19.036], [5.154, 1.917, 14.69], [5.709, 1.587, 16.358], [5.818, 1.631, 21.162], [0.174, 2.797, 13.059], [1.472, 2.198, 20.035], [5.729, 7.092, 17.43], [5.569, 4.915, 14.124], [1.716, 2.368, 16.418], [0.583, 0.647, 14.683], [6.752, 8.969, 18.081], [9.245, 7.025, 14.259], [2.124, 4.936, 17.299], [6.081, 6.671, 20.175], [4.159, 3.397, 14.516], [0.285, 8.612, 18.243]]}, "structure_after_r2SCAN": {"cell_angstrom": [10.5, 10.5, 32.0], "elements": "O O Si O Si O O O O O Si Si O O O O O O O Si O O Si O O O O O Si O O O O Si O Si O Si O O Si O O O Si O O O Si O Si Si Si Si Si O O O O O O O O O Si Si Si Si O Si O Si O O O Hf O O O O O O O Hf Hf O O O O O Hf Hf O O O O O O Hf Hf O O Hf O Hf O O Hf Hf O Hf Hf O O Hf O Hf O O Hf O O O O O O Hf O Hf O O Hf O O O Hf O Hf Hf O O Hf Hf O O O O W O O O Zr O O O O Zr O Zr Zr O O O O W O O W W O O W O O O O Zr Zr O O O O O O O W", "tags": "111011001000011111000100110010101011101010011011010000000011000001111111212212121112222111212211112111111221122112221222212122221122111211222112111111111111111111111111111111111111111111", "positions_angstrom": [[2.613, 3.727, 12.22], [10.24, 4.708, 9.764], [1.34, 0.806, 9.529], [2.556, 7.418, 8.916], [1.29, 4.298, 12.928], [6.224, 1.633, 13.18], [2.048, 0.667, 8.089], [3.734, 3.728, 6.155], [1.357, 9.715, 9.996], [0.396, 8.59, 7.872], [4.088, 7.032, 8.566], [5.14, 9.681, 7.037], [4.251, 5.845, 7.478], [9.817, 3.157, 15.447], [5.052, 9.342, 12.767], [7.785, 5.636, 13.88], [0.322, 7.28, 10.168], [7.946, 7.069, 17.78], [7.866, 5.01, 7.766], [4.957, 4.532, 6.84], [5.914, 10.472, 8.238], [8.271, 10.443, 9.445], [1.022, 4.642, 8.729], [4.654, 8.32, 7.776], [3.912, 1.057, 14.809], [6.273, 8.963, 10.381], [7.579, 8.41, 8.067], [7.849, 2.363, 8.506], [7.702, 1.24, 12.544], [9.134, 9.117, 5.995], [4.134, 6.811, 13.981], [1.551, 3.405, 7.817], [6.883, 4.457, 10.06], [1.189, 8.236, 9.22], [6.963, 7.642, 12.571], [10.282, 5.934, 10.863], [5.554, 5.225, 12.17], [7.139, 3.821, 8.586], [1.577, 4.797, 14.456], [9.204, 5.132, 5.623], [2.884, 3.411, 10.652], [6.347, 9.361, 5.961], [3.873, 10.435, 6.364], [2.243, 4.666, 9.794], [7.982, 9.822, 16.549], [7.524, 7.031, 5.88], [4.854, 6.341, 9.856], [10.317, 1.455, 9.522], [2.306, 0.413, 6.505], [2.264, 1.924, 10.321], [7.704, 5.474, 6.218], [7.001, 9.549, 9.061], [0.225, 5.644, 6.011], [2.143, 3.384, 6.276], [7.676, 8.526, 6.442], [5.615, 3.677, 8.057], [6.231, 4.824, 5.811], [2.024, 1.841, 5.772], [0.773, 7.509, 18.304], [8.124, 1.928, 11.125], [0.423, 7.21, 5.555], [0.58, 5.734, 7.605], [1.295, 9.807, 5.84], [1.266, 4.502, 5.446], [0.193, 8.676, 6.28], [6.462, 9.04, 11.985], [8.337, 6.827, 12.891], [8.682, 1.48, 9.653], [8.837, 6.276, 11.466], [5.421, 4.956, 10.598], [4.458, 3.628, 10.435], [10.21, 2.152, 14.202], [9.482, 8.006, 24.523], [7.747, 11.168, 20.572], [7.732, 10.758, 26.296], [5.985, 9.47, 25.917], [6.774, 9.187, 21.956], [2.487, 5.486, 24.333], [2.122, 7.274, 20.609], [4.236, 3.076, 26.355], [7.694, 1.449, 22.793], [5.341, 10.311, 20.159], [7.1, 4.556, 19.271], [9.489, 4.227, 25.921], [0.734, 1.642, 24.822], [5.99, 5.478, 24.336], [0.738, 3.076, 26.35], [7.833, 6.638, 22.68], [0.734, 1.59, 22.718], [3.699, 4.097, 22.318], [9.483, 9.47, 25.915], [3.506, 10.377, 19.342], [4.23, 10.76, 26.291], [7.734, 8.318, 26.343], [8.593, 2.607, 18.373], [8.088, 0.804, 16.049], [4.22, 6.94, 22.678], [0.608, 6.809, 22.588], [7.734, 6.887, 24.817], [5.973, 11.082, 21.942], [4.462, 1.793, 22.778], [6.833, 3.544, 14.722], [6.121, 7.259, 21.938], [7.921, 3.97, 22.127], [0.254, 8.043, 20.82], [4.231, 8.32, 26.343], [4.234, 5.515, 26.289], [2.51, 5.807, 22.09], [9.517, 11.135, 22.243], [0.73, 10.761, 26.287], [4.233, 6.889, 24.817], [9.557, 5.248, 22.077], [1.464, 9.611, 19.608], [7.738, 3.074, 26.358], [4.235, 1.642, 24.829], [0.736, 5.517, 26.284], [8.383, 6.673, 15.646], [5.988, 10.728, 24.338], [2.485, 8.008, 24.519], [5.989, 4.224, 25.923], [2.487, 2.756, 24.535], [9.985, 9.323, 22.036], [5.984, 8.002, 24.526], [1.041, 4.346, 22.062], [2.482, 10.732, 24.333], [9.486, 5.481, 24.333], [2.487, 4.228, 25.919], [5.987, 2.753, 24.542], [2.399, 2.487, 21.941], [3.471, 5.394, 20.07], [9.485, 2.756, 24.537], [7.736, 1.639, 24.83], [5.732, 5.274, 21.239], [2.944, 0.975, 20.862], [10.626, 4.236, 17.968], [2.483, 9.472, 25.912], [6.209, 6.411, 15.79], [5.705, 3.747, 22.57], [0.733, 6.891, 24.811], [7.739, 5.514, 26.291], [9.478, 10.731, 24.336], [7.923, 2.783, 20.369], [8.836, 5.393, 18.578], [0.735, 8.321, 26.339], [9.453, 9.163, 19.417], [7.568, 10.152, 12.31], [0.439, 1.119, 18.064], [1.103, 4.675, 16.243], [9.553, 4.132, 20.169], [3.966, 8.417, 18.482], [1.662, 9.629, 16.808], [2.839, 6.849, 18.731], [8.145, 4.801, 16.769], [2.492, 9.091, 14.176], [9.879, 1.767, 20.516], [10.284, 5.963, 16.153], [2.297, 1.017, 16.088], [0.73, 5.556, 12.112], [7.971, 2.837, 16.354], [7.41, 9.306, 19.849], [7.396, 8.586, 15.689], [9.512, 9.337, 16.869], [4.899, 6.023, 18.034], [4.726, 8.81, 15.879], [4.115, 8.567, 14.207], [9.472, 6.555, 20.409], [3.393, 0.938, 17.762], [5.204, 4.853, 19.403], [10.658, 2.602, 19.054], [8.852, 1.508, 13.612], [4.676, 3.348, 18.837], [5.317, 2.263, 14.736], [5.851, 2.063, 16.413], [6.011, 2.564, 21.002], [0.227, 3.098, 12.985], [1.674, 2.94, 19.886], [5.951, 7.766, 17.296], [5.733, 5.292, 14.118], [1.866, 3.006, 16.46], [0.799, 1.11, 14.723], [6.958, 9.645, 17.865], [9.285, 7.523, 13.968], [2.348, 5.667, 17.038], [6.338, 7.575, 19.939], [4.344, 3.763, 14.562], [0.433, 9.285, 18.054]]}, "run_times": ["melt and quench of 2 cells with the learned potential PET-MAD, 64 runs (186 atoms): 4,592 to 6,851 s each on 4 vCPUs (AMD EPYC).", "r²SCAN relaxation, 128 runs (186 atoms): 148 to 1,033 s each on 16 vCPUs (AMD EPYC, Intel Xeon).", "HSE06 single point, 4 runs (186 atoms): 611 to 1,264 s each on 16 vCPUs (AMD EPYC, Intel Xeon)."]}